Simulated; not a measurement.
{"material": "amorphous Si₅₅Al₃₁Zr₉B₅ oxynitride with 46% N", "family": "silicate glasses and oxynitrides", "design": {"base": "Si", "second": "Al", "second_percent": 31, "third": "Zr", "third_percent": 9, "fourth": "B", "fourth_percent": 5, "nitrogen": 46}, "nominal_atomic_percent": {"Al": 12.5, "B": 2.02, "N": 27.45, "O": 32.22, "Si": 22.18, "Zr": 3.63}, "method": "The learned potential PET-MAD-S 1.6 cooled 6 melts of about 101 atoms (starting temperature 3900 to 4500 K) at 110 to 120 K/ps, with its pressure corrected to DFT's, to 45% of their starting temperature, and then to 300 K in a few ps. r²SCAN+rVV10 then relaxed each glass's atoms and volume at 0 K. Springs kept the hot anions from pairing. So fast a quench leaves more disorder than a real glass has, and the composition may really crystallise or unmix. VASP then calculated the cells in r²SCAN+rVV10 at one k-point, without spin. A cell counts as relaxed if no force is over 0.15 eV/Å. A learned potential proposes how the ions follow a strain or a field, and directions in which it slides are pinned. That can leave one cell's modulus a fifth too high. The moduli are Voigt's averages, an upper bound. Neighbours are counted within 1.32 times the cation's usual distance to its three nearest anions, and their means are over the cations. The mean bond length averages each kind of bond's median. The formation energy is from the elements' crystals and molecules, whose runs had their own cutoff and k-meshes, with no correction. The electrons' responses are plain r²SCAN's. The spectrum is of independent electrons on a finer mesh, with the empty bands raised by HSE06's shift. Tauc's line is fitted where α is 30,000 to 200,000 per cm, and no gap is given where it ends well below the cells' lowest transitions. The index is at 633 nm, from ε∞ in a finite field, with that spectrum's dispersion.", "check_against_measurements": {"summary": "Against measurements on dense films and bulk glasses of oxides and oxynitrides, this method's mean error, and its root-mean-square error in a change, were: density 1% low and 5% (45 cases); Young's modulus 18% low and 21% (29 cases); index 1% high and 3% (34 cases); dielectric constant κ 3% low and 37% (76 cases); Tauc gap 13% low and 23% (31 cases, and 1 with no value). Over amorphous materials of all sorts, they were 1% high and 2% for 50 bond lengths, and 1% high and 13% for 53 coordination numbers. No formation energy or thermal conductivity was compared.", "properties": {"density": {"bar": "met", "least_change_taken_as_resolved": "12%"}, "Young's modulus": {"bar": "missed, with an error in a change of 21% (23% among films), against a bar of 11% and 64% for predicting no change", "least_change_taken_as_resolved": "26%"}, "refractive index": {"bar": "missed, with an error in a change of 4.1% among films, against a bar of 3.5% and 19% for predicting no change", "least_change_taken_as_resolved": "7%"}, "dielectric constant κ": {"bar": "missed, with an error in a change of 37% (45% among films), against a bar of 15% and 90% for predicting no change", "least_change_taken_as_resolved": "45%"}, "Tauc gap": {"bar": "missed, with an error in a change of 23%, against a bar of 9% and 39% for predicting no change", "least_change_taken_as_resolved": "26%"}, "mean bond length": {"bar": "missed, with an error in a change of 2.7% among films, against a bar of 2% and 22% for predicting no change", "least_change_taken_as_resolved": "4%"}, "mean coordination number": {"bar": "missed, with an error in a change of 13% (15% among films), against a bar of 10% and 69% for predicting no change", "least_change_taken_as_resolved": "17%"}}}, "caution": "Some of these results are doubtful; see the notes after them.", "density_g_per_cm3": {"mean": 3.111, "standard_error": 0.031, "cells": 6}, "youngs_modulus_gpa": {"mean": 150.274, "standard_error": 5.238, "cells": 6}, "refractive_index": {"mean": 1.87, "standard_error": 0.01, "cells": 4}, "static_dielectric_constant": {"mean": 8.746, "standard_error": 0.342, "cells": 4}, "tauc_gap_ev": {"mean": 3.812, "standard_error": 0.134, "cells": 4}, "mean_coordination": {"mean": 4.213, "standard_error": 0.018, "cells": 6}, "mean_bond_length_angstrom": {"mean": 1.788, "standard_error": 0.002, "cells": 6}, "formation_energy_ev_per_atom": {"mean": -2.127, "standard_error": 0.006, "cells": 6}, "reuss_lower_bound_on_youngs_modulus_gpa": 138.508, "neighbours": {"Al": {"N": {"number": 1.868, "median_distance_angstrom": 1.873}, "O": {"number": 2.447, "median_distance_angstrom": 1.813}}, "B": {"N": {"number": 1.917, "median_distance_angstrom": 1.431}, "O": {"number": 0.917, "median_distance_angstrom": 1.37}}, "N": {"Al": {"number": 0.855, "median_distance_angstrom": 1.873}, "B": {"number": 0.139, "median_distance_angstrom": 1.431}, "Si": {"number": 1.867, "median_distance_angstrom": 1.722}, "Zr": {"number": 0.361, "median_distance_angstrom": 2.177}}, "O": {"Al": {"number": 0.954, "median_distance_angstrom": 1.813}, "B": {"number": 0.056, "median_distance_angstrom": 1.37}, "Si": {"number": 1.169, "median_distance_angstrom": 1.646}, "Zr": {"number": 0.349, "median_distance_angstrom": 2.173}}, "Si": {"N": {"number": 2.313, "median_distance_angstrom": 1.722}, "O": {"number": 1.701, "median_distance_angstrom": 1.646}}, "Zr": {"N": {"number": 2.727, "median_distance_angstrom": 2.177}, "O": {"number": 3.091, "median_distance_angstrom": 2.173}}}, "spectrum": {"note": "Near and below the gap it includes the defect states that so fast a quench leaves.", "photon_energy_ev": [2.8, 3.3, 3.8, 4.3, 4.8, 5.3, 5.8, 6.3, 6.8], "epsilon_2": [0.0, 0.0, 0.027, 0.076, 0.244, 0.564, 0.854, 1.063, 1.428]}, "notes_on_the_results": {"known_limit": "Over the 6 cells of amorphous Si₅₅Al₃₁Zr₉B₅ oxynitride with 46% N, 2 of the 12 B atoms have only two neighbours. The learned potential's fast quench often leaves such atoms, so boron's coordination here, and the properties that depend on it, needn't be a real glass's.", "remarks": ["HSE06's highest filled and lowest empty levels at Γ, which may be a defect's, lie 3.09, 3.85, 3.54, 4.12 eV apart in the cells. It puts the six levels on each side of the gap 1.00 eV further apart, on average, than r²SCAN does.", "Tauc's line is fitted to the cells' mean r²SCAN spectrum of independent electrons, raised by that much, where α is 30,000 to 200,000 cm⁻¹. α first reaches 10,000 cm⁻¹ at 4.40 eV and 100,000 cm⁻¹ at 5.55 eV.", "The cells' own indices are 1.841, 1.886, 1.875, 1.876, and those cells' mean density is 3.136 g/cm³."]}, "run_times": ["melt and quench on the learned potential PET-MAD-S 1.6 (with VASP's single points, to correct its pressure), 6 runs (99 to 104 atoms): 5,063 to 6,359 s each on 4 vCPUs (AMD EPYC).", "r²SCAN+rVV10 relaxation in VASP, 6 runs (99 to 104 atoms): 227 to 401 s each on 16 vCPUs (AMD EPYC, Intel Xeon).", "r²SCAN response to a field in VASP, 4 runs (99 to 104 atoms): 721 to 1,090 s each on 16 vCPUs (AMD EPYC, Intel Xeon).", "r²SCAN+rVV10 force constants in VASP, 4 runs (99 to 104 atoms): 433 to 646 s each on 16 vCPUs (AMD EPYC).", "r²SCAN+rVV10 elastic constants in VASP, 6 runs (99 to 104 atoms): 557 to 1,049 s each on 16 vCPUs (AMD EPYC, Intel Xeon).", "HSE06 levels in VASP, 4 runs (99 to 104 atoms): 99 to 155 s each on 16 vCPUs (AMD EPYC, Intel Xeon).", "r²SCAN optical spectrum in VASP, 4 runs (99 to 104 atoms): 427 to 530 s each on 16 vCPUs (AMD EPYC, Intel Xeon)."]}